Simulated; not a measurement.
{"material": "amorphous Si₆₇Al₂₆P₇ oxide", "family": "silicate glasses and oxynitrides", "design": {"base": "Si", "second": "P", "second_percent": 7, "third": "Al", "third_percent": 26, "fourth": null, "fourth_percent": 0, "nitrogen": 0}, "nominal_atomic_percent": {"Al": 8.95, "O": 65.58, "P": 2.41, "Si": 23.06}, "method": "The learned potential PET-MAD-S 1.6 cooled 6 melts of about 102 atoms (starting temperature 4000 to 4400 K) at 88 to 97 K/ps, with its pressure corrected to DFT's, to 45% of their starting temperature, and then to 300 K in a few ps. r²SCAN+rVV10 then relaxed each glass's atoms and volume at 0 K. Springs kept the hot anions from pairing. So fast a quench leaves more disorder than a real glass has, and the composition may really crystallise or unmix. VASP then calculated the cells in r²SCAN+rVV10 at one k-point, without spin. A cell counts as relaxed if no force is over 0.15 eV/Å. A learned potential proposes how the ions follow a strain or a field, and directions in which it slides are pinned. That can leave one cell's modulus a fifth too high. The moduli are Voigt's averages, an upper bound. Neighbours are counted within 1.32 times the cation's usual distance to its three nearest anions, and their means are over the cations. The mean bond length averages each kind of bond's median. The formation energy is from the elements' crystals and molecules, whose runs had their own cutoff and k-meshes, with no correction. The electrons' responses are plain r²SCAN's. The spectrum is of independent electrons on a finer mesh, with the empty bands raised by HSE06's shift. Tauc's line is fitted where α is 30,000 to 200,000 per cm, and no gap is given where it ends well below the cells' lowest transitions. The index is at 633 nm, from ε∞ in a finite field, with that spectrum's dispersion.", "check_against_measurements": {"summary": "Against measurements on dense films and bulk glasses of oxides and oxynitrides, this method's mean error, and its root-mean-square error in a change, were: density 1% low and 5% (45 cases); Young's modulus 18% low and 21% (29 cases); index 1% high and 3% (34 cases); dielectric constant κ 3% low and 37% (76 cases); Tauc gap 13% low and 23% (31 cases, and 1 with no value). Over amorphous materials of all sorts, they were 1% high and 2% for 50 bond lengths, and 1% high and 13% for 53 coordination numbers. No formation energy or thermal conductivity was compared.", "properties": {"density": {"bar": "met", "least_change_taken_as_resolved": "12%"}, "Young's modulus": {"bar": "missed, with an error in a change of 21% (23% among films), against a bar of 11% and 64% for predicting no change", "least_change_taken_as_resolved": "26%"}, "refractive index": {"bar": "missed, with an error in a change of 4.1% among films, against a bar of 3.5% and 19% for predicting no change", "least_change_taken_as_resolved": "7%"}, "dielectric constant κ": {"bar": "missed, with an error in a change of 37% (45% among films), against a bar of 15% and 90% for predicting no change", "least_change_taken_as_resolved": "57%"}, "Tauc gap": {"bar": "missed, with an error in a change of 23%, against a bar of 9% and 39% for predicting no change", "least_change_taken_as_resolved": "26%"}, "mean bond length": {"bar": "missed, with an error in a change of 2.7% among films, against a bar of 2% and 22% for predicting no change", "least_change_taken_as_resolved": "4%"}, "mean coordination number": {"bar": "missed, with an error in a change of 13% (15% among films), against a bar of 10% and 69% for predicting no change", "least_change_taken_as_resolved": "17%"}}}, "density_g_per_cm3": {"mean": 2.221, "standard_error": 0.024, "cells": 6}, "youngs_modulus_gpa": {"mean": 68.369, "standard_error": 3.137, "cells": 6}, "refractive_index": {"mean": 1.47, "standard_error": 0.008, "cells": 4}, "static_dielectric_constant": {"mean": 4.176, "standard_error": 0.133, "cells": 4}, "tauc_gap_ev": {"mean": 6.915, "standard_error": 0.093, "cells": 4}, "mean_coordination": {"mean": 4.014, "standard_error": 0.018, "cells": 6}, "mean_bond_length_angstrom": {"mean": 1.646, "standard_error": 0.002, "cells": 6}, "formation_energy_ev_per_atom": {"mean": -2.95, "standard_error": 0.01, "cells": 6}, "reuss_lower_bound_on_youngs_modulus_gpa": 58.517, "neighbours": {"Al": {"O": {"number": 4.073, "median_distance_angstrom": 1.748}}, "O": {"Al": {"number": 0.56, "median_distance_angstrom": 1.748}, "P": {"number": 0.15, "median_distance_angstrom": 1.529}, "Si": {"number": 1.398, "median_distance_angstrom": 1.618}}, "P": {"O": {"number": 4.0, "median_distance_angstrom": 1.529}}, "Si": {"O": {"number": 3.993, "median_distance_angstrom": 1.618}}}, "spectrum": {"note": "Near and below the gap it includes the defect states that so fast a quench leaves.", "photon_energy_ev": [5.9, 6.4, 6.9, 7.4, 7.9, 8.4, 8.9, 9.4, 9.9], "epsilon_2": [0.0, 0.005, 0.018, 0.06, 0.131, 0.244, 0.405, 0.574, 0.793]}, "notes_on_the_results": {"remarks": ["HSE06's highest filled and lowest empty levels at Γ, which may be a defect's, lie 6.36, 6.28, 6.06, 5.72 eV apart in the cells. It puts the six levels on each side of the gap 1.13 eV further apart, on average, than r²SCAN does.", "Tauc's line is fitted to the cells' mean r²SCAN spectrum of independent electrons, raised by that much, where α is 30,000 to 200,000 cm⁻¹. α first reaches 10,000 cm⁻¹ at 7.25 eV and 100,000 cm⁻¹ at 8.85 eV.", "The cells' own indices are 1.466, 1.490, 1.453, 1.469, and those cells' mean density is 2.225 g/cm³."]}, "run_times": ["melt and quench on the learned potential PET-MAD-S 1.6 (with VASP's single points, to correct its pressure), 6 runs (96 to 104 atoms): 3,617 to 6,922 s each on 4 vCPUs (AMD EPYC, Intel Xeon).", "r²SCAN+rVV10 relaxation in VASP, 6 runs (96 to 104 atoms): 229 to 660 s each on 16 vCPUs (AMD EPYC, Intel Xeon).", "r²SCAN response to a field in VASP, 4 runs (96 to 104 atoms): 761 to 1,685 s each on 16 vCPUs (AMD EPYC, Intel Xeon).", "r²SCAN response to a field in VASP (again, by damped steps, as the Born charges had missed their sum rule), 3 runs (96 to 104 atoms): 2,138 to 2,896 s each on 16 vCPUs (AMD EPYC).", "r²SCAN+rVV10 force constants in VASP, 4 runs (96 to 104 atoms): 626 to 1,031 s each on 16 vCPUs (AMD EPYC).", "r²SCAN+rVV10 elastic constants in VASP, 6 runs (96 to 104 atoms): 769 to 1,516 s each on 16 vCPUs (AMD EPYC, Intel Xeon).", "HSE06 levels in VASP, 4 runs (96 to 104 atoms): 146 to 167 s each on 16 vCPUs (AMD EPYC).", "r²SCAN optical spectrum in VASP, 4 runs (96 to 104 atoms): 563 to 751 s each on 16 vCPUs (AMD EPYC)."]}